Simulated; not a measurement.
{"formula": "Cu4Ge3SiO12", "space_group": "Pmm2", "property": "band gap", "method": {"name": "HSE06, without phonons or spin–orbit coupling", "program": "dft", "known_error": "In our tests on nine magnetic oxides of copper, HSE06's gap was always wider than the measured one, by 1.4 eV on average."}, "notes": ["Excitations within a partly filled d shell can absorb light far below this gap.", "The remaining notes are on the crystal's structure and ground state.", "r²SCAN+rVV10 can choose the wrong magnetic order, or give one to a crystal that really has none."], "structure": {"cell": {"a": 2.917, "b": 16.569, "c": 4.795}, "sites": [["Cu", "2g", 0, 0.1254, 0], ["Cu", "2g", 0, 0.3768, 0.0041], ["Ge", "1c", 0.5, 0, 0.4341], ["Ge", "2h", 0.5, 0.2514, 0.5687], ["Si", "1d", 0.5, 0.5, 0.4133], ["O", "1a", 0, 0, 0.6448], ["O", "1b", 0, 0.5, 0.5857], ["O", "2g", 0, 0.252, 0.3577], ["O", "2h", 0.5, 0.0858, 0.2228], ["O", "2h", 0.5, 0.165, 0.777], ["O", "2h", 0.5, 0.3365, 0.7823], ["O", "2h", 0.5, 0.4193, 0.2214]], "relaxed_in": "r²SCAN+rVV10", "starting_structure": "a calculated one from the Materials Project"}, "values": {"band_gap_eV": 4.11, "gap_type": null, "least_direct_gap_eV": null, "sizes_of_the_largest_moments_within_atomic_spheres_μB": {"Cu": 0.77}}, "ground_state": {"method": "r²SCAN+rVV10", "program": "dft", "energy_above_hull_meV_per_atom": 64, "band_gap_eV": 1.69, "magnetic_order": "antiferromagnetic"}, "notes_on_the_results": {"notes": ["Whether the gap is direct is left open, since the calculated cell, of 40 atoms, is nearly 4 copies of a smaller one, whose bands it folds together."]}, "run_times": {"this_property": ["HSE06 single point with band energies (40 atoms, 18 k-points, bands at 9 k-points, spin-polarised): 90 s on 32 vCPUs (AMD EPYC)."]}}